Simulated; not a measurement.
{"formula": "Y3Zr2Zn3", "space_group": "Immm", "property": "Bader charges", "method": {"name": "r²SCAN, with Bader's analysis of the density", "program": "our DFT code", "known_error": "In our tests on over 100 crystals, our DFT code's and VASP's mean charges of an element differed by 0.01 e in the median, and by about 0.3 e at most, in perchlorates, where our DFT code's match a calculation with all the electrons."}, "notes": ["A Bader charge is not an oxidation state: in a salt it's usually smaller, and in an alloy it also counts how the atoms share the space.", "Our own script averages the atoms' charges, and gives any maximum of the density on a bond between two like atoms of a non-metal or metalloid to those atoms.", "Electrons between the atoms, as in an electride, count as an atom's unless the density has a maximum there."], "values": {"mean_charges_e": {"Y": 1.42, "Zr": 0.04, "Zn": -1.45}, "mean_basin_volumes_Å3": {"Y": 17.6, "Zr": 25.1, "Zn": 26.3}}, "structure": {"cell": {"a": 3.46, "b": 5.033, "c": 20.882}, "sites": [["Y", "2a", 0, 0, 0], ["Y", "4j", 0.5, 0, 0.3767], ["Zr", "4i", 0, 0, 0.2315], ["Zn", "2c", 0.5, 0.5, 0], ["Zn", "4j", 0.5, 0, 0.1197]], "relaxed_in": "r²SCAN", "starting_structure": "a calculated one from the Alexandria database"}, "ground_state": {"method": "r²SCAN", "program": "our DFT code", "energy_above_hull_meV_per_atom": 34, "magnetic_order": "none"}, "run_times": {"this_property": ["Our DFT code, r²SCAN single point with Bader charges (8 atoms, 512 k-points): 33 s on 4 vCPUs (AMD EPYC)."]}}